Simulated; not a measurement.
{"formula": "CuGeSe3", "space_group": "P2_1/m", "property": "plasma frequency and Fermi velocity", "method": {"name": "r²SCAN+rVV10", "program": "The DFT code and BoltzTraP2 26.3.1", "known_error": "In our tests on 28 metals, its plasma frequencies missed the measured ones by 13% in the median and were mostly too high, most of all in the magnets Fe and FeSn, at 1.7 and 2.6 times the measured."}, "notes": ["BoltzTraP2 interpolated the bands from 668 irreducible k-points. The sums over the Fermi surface are at 300 K, without spin–orbit coupling. The plasma frequency is Drude's, unscreened. All electrons are taken to have one mean free path λ, which isn't calculated. Correlations that make electrons heavier are left out."], "caution": "The crystal's structure or ground state is in some doubt; see the notes after the results.", "values": {"plasma_frequency_eV": 2.94, "rms_fermi_velocity_1e5_m_per_s": 5.44, "resistivity_times_mean_free_path_1e-16_ohm_m2": 31.6, "lowest_plasma_frequency_eV": 0.33, "highest_plasma_frequency_eV": 4.07, "resistivity_times_mean_free_path_along_best_axis_1e-16_ohm_m2": 16.4, "resistivity_times_mean_free_path_along_worst_axis_1e-16_ohm_m2": null}, "structure": {"cell": {"a": 6.849, "b": 3.598, "c": 9.741, "beta": 99.57}, "sites": [["Cu", "2e", 0.1746, 0.25, 0.1748], ["Ge", "2e", 0.2994, 0.25, 0.6901], ["Se", "2e", 0.0628, 0.25, 0.8457], ["Se", "2e", 0.6014, 0.25, 0.8491], ["Se", "2e", 0.7436, 0.25, 0.4693]], "relaxed_in": "r²SCAN+rVV10", "starting_structure": "a calculated one from the Alexandria database"}, "ground_state": {"method": "r²SCAN+rVV10", "program": "dft", "energy_above_hull_meV_per_atom": 87, "magnetic_order": "none"}, "notes_on_the_results": {"notes": ["The plasma frequency is 4.07 eV along a, 3.05 along b and 0.33 normal to the ab plane, with a root mean square of 2.94. On their own k-mesh, these sums have 0.27 states per eV and atom at the Fermi level.", "The resistivity times λ is 16.4 × 10⁻¹⁶ Ω m² along a, 30.0 along b and 1900 normal to the ab plane, with a harmonic mean of 31.6. A product of over 999 isn't given as a value, since it is only rough, and the k-mesh's noise can make it far too low.", "The remaining notes are on the crystal's structure and ground state.", "The crystal's relaxation moved far from the starting structure."]}, "run_times": {"this_property": ["r²SCAN+rVV10 single point with band energies, 5 runs (10 atoms, 192 k-points): from 9 s (bands at 99 k-points) to 47 s (bands at 320 k-points) on 16 vCPUs, summing to 2.0 min.", "BoltzTraP2, band interpolation and Boltzmann transport, 3 runs (10 atoms, 2 bands): from 2 s (99 irreducible k-points) to 3 s (668 irreducible k-points) on 4 vCPUs (Intel Xeon), summing to 7 s.", "Together these used 33 vCPU-minutes."]}}